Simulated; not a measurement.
{"material": "amorphous Al₇₈Ge₁₇Si₅ oxide", "family": "silicate glasses and oxynitrides", "design": {"base": "Al", "second": "Si", "second_percent": 5, "third": "Ge", "third_percent": 17, "fourth": null, "fourth_percent": 0, "nitrogen": 0}, "nominal_atomic_percent": {"Al": 29.89, "Ge": 6.51, "O": 61.69, "Si": 1.92}, "method": "One cell of this glass, which learned potentials quenched from the melt and DFT then relaxed. One cell's values scatter about the glass's. Springs kept the hot anions from pairing. So fast a quench leaves more disorder than a real glass has, and the composition may really crystallise or unmix. VASP then calculated the cells in r²SCAN+rVV10 at one k-point, without spin. A cell counts as relaxed if no force is over 0.15 eV/Å. A learned potential proposes how the ions follow a strain or a field, and directions in which it slides are pinned. That can leave one cell's modulus a fifth too high. The moduli are Voigt's averages, an upper bound. Neighbours are counted within 1.32 times the cation's usual distance to its three nearest anions, and their means are over the cations. The mean bond length averages each kind of bond's median. The formation energy is from the elements' crystals and molecules, whose runs had their own cutoff and k-meshes, with no correction. The electrons' responses are plain r²SCAN's. The spectrum is of independent electrons on a finer mesh, with the empty bands raised by HSE06's shift. Tauc's line is fitted where α is 30,000 to 200,000 per cm, and no gap is given where it ends well below the cells' lowest transitions. The index is at 633 nm, from ε∞ in a finite field, with that spectrum's dispersion.", "check_against_measurements": {"summary": "Against measurements on dense films and bulk glasses of oxides and oxynitrides, this method's mean error, and its root-mean-square error in a change, were: density 1% low and 5% (45 cases); Young's modulus 18% low and 21% (29 cases); index 1% high and 3% (34 cases); dielectric constant κ 3% low and 37% (76 cases); Tauc gap 13% low and 23% (31 cases, and 1 with no value). Over amorphous materials of all sorts, they were 1% high and 2% for 50 bond lengths, and 1% high and 13% for 53 coordination numbers. No formation energy or thermal conductivity was compared.", "properties": {"density": {"bar": "met", "least_change_taken_as_resolved": "12%"}, "Young's modulus": {"bar": "missed, with an error in a change of 21% (23% among films), against a bar of 11% and 64% for predicting no change", "least_change_taken_as_resolved": "26%"}, "refractive index": {"bar": "missed, with an error in a change of 4.1% among films, against a bar of 3.5% and 19% for predicting no change", "least_change_taken_as_resolved": "7%"}, "dielectric constant κ": {"bar": "missed, with an error in a change of 37% (45% among films), against a bar of 15% and 90% for predicting no change", "least_change_taken_as_resolved": "57%"}, "Tauc gap": {"bar": "missed, with an error in a change of 23%, against a bar of 9% and 39% for predicting no change", "least_change_taken_as_resolved": "26%"}, "mean bond length": {"bar": "missed, with an error in a change of 2.7% among films, against a bar of 2% and 22% for predicting no change", "least_change_taken_as_resolved": "4%"}, "mean coordination number": {"bar": "missed, with an error in a change of 13% (15% among films), against a bar of 10% and 69% for predicting no change", "least_change_taken_as_resolved": "17%"}}}, "atoms_in_the_cell": {"Al": 30, "Ge": 7, "O": 63, "Si": 2}, "density_g_per_cm3": 3.482, "youngs_modulus_gpa": 134.338, "mean_coordination": 4.59, "mean_bond_length_angstrom": 1.802, "formation_energy_ev_per_atom": -2.886, "static_dielectric_constant": 9.416, "refractive_index": 1.701, "tauc_gap_ev": 4.755, "bulk_modulus_gpa": 91.368, "shear_modulus_gpa": 53.523, "electronic_dielectric_constant": 2.846, "hse06_gap_between_levels_at_gamma_ev": 4.417, "failures": [], "structure_from_the_learned_potential": {"cubic_cell_side_angstrom": 10.448, "positions_angstrom": {"Al": [[2.999, 2.084, 3.253], [6.704, 5.632, 3.839], [4.924, 5.93, 9.422], [0.622, 5.295, 9.684], [5.294, 8.673, 9.306], [9.757, 6.275, 4.281], [6.001, 0.629, 3.931], [6.314, 8.636, 6.284], [8.868, 7.177, 6.98], [9.811, 10.294, 6.918], [2.262, 8.105, 10.01], [4.414, 4.317, 3.978], [7.452, 0.268, 8.156], [2.575, 7.88, 2.507], [0.455, 2.45, 1.45], [9.272, 4.309, 6.983], [7.87, 2.102, 5.676], [1.486, 10.43, 1.601], [4.726, 10.172, 1.672], [2.849, 10.216, 7.481], [3.567, 0.751, 9.938], [7.408, 9.279, 1.342], [10.099, 8.148, 1.448], [9.095, 5.223, 1.923], [4.691, 5.8, 6.249], [1.23, 7.945, 7.592], [6.338, 3.275, 8.237], [1.2, 9.156, 4.738], [6.616, 1.459, 0.324], [9.538, 0.335, 10.256]], "Ge": [[0.263, 3.425, 4.183], [4.808, 8.143, 4.158], [6.156, 4.318, 1.002], [9.238, 0.176, 3.502], [0.844, 2.237, 8.632], [7.99, 6.456, 10.016], [1.971, 6.365, 5.128]], "O": [[0.796, 5.103, 4.37], [8.863, 9.159, 2.589], [1.462, 7.768, 1.119], [6.061, 1.747, 5.381], [8.388, 5.239, 3.663], [4.41, 4.932, 0.473], [0.505, 1.193, 7.312], [2.982, 9.951, 0.666], [10.381, 1.971, 10.209], [9.495, 3.129, 5.447], [7.729, 7.798, 5.889], [7.93, 1.219, 4.026], [5.651, 9.591, 4.913], [4.63, 5.398, 7.857], [7.031, 2.85, 1.251], [10.203, 1.045, 2.323], [1.576, 9.45, 3.046], [6.448, 9.273, 7.93], [4.205, 10.102, 8.704], [2.979, 6.169, 2.296], [0.525, 7.507, 4.702], [4.322, 0.902, 3.124], [2.921, 7.753, 4.335], [1.129, 6.873, 9.157], [6.4, 10.253, 2.452], [5.723, 4.559, 2.765], [9.899, 6.702, 2.493], [6.79, 1.67, 8.991], [5.847, 9.252, 0.399], [2.469, 1.784, 9.031], [7.977, 0.353, 0.535], [10.14, 3.719, 2.431], [9.569, 5.359, 0.169], [3.621, 0.804, 6.312], [8.529, 7.975, 0.42], [1.902, 6.514, 6.82], [4.881, 1.256, 0.516], [2.043, 1.692, 1.647], [1.442, 2.214, 4.163], [3.917, 7.483, 9.659], [6.339, 4.414, 9.592], [4.9, 2.857, 7.384], [3.294, 3.738, 2.567], [10.02, 8.477, 7.204], [5.806, 4.921, 5.175], [8.623, 6.098, 8.375], [6.12, 7.214, 3.5], [1.748, 4.481, 0.413], [7.742, 3.388, 7.098], [9.093, 10.352, 8.665], [9.462, 5.788, 6.06], [1.856, 9.225, 8.695], [0.19, 9.722, 0.588], [8.169, 0.602, 6.571], [1.909, 9.252, 6.315], [3.419, 5.353, 5.04], [3.911, 2.829, 4.772], [4.93, 7.54, 5.994], [6.349, 7.035, 9.495], [7.407, 5.636, 1.161], [4.174, 8.694, 2.553], [0.241, 3.946, 8.292], [10.17, 10.194, 4.975]], "Si": [[3.009, 4.863, 1.405], [4.558, 2.057, 6.064]]}}, "structure_relaxed_by_dft": {"cubic_cell_side_angstrom": 10.434, "positions_angstrom": {"Al": [[2.993, 2.075, 3.255], [6.696, 5.607, 3.856], [4.896, 5.919, 9.423], [0.62, 5.288, 9.665], [5.291, 8.651, 9.293], [9.741, 6.266, 4.25], [6.006, 0.633, 3.923], [6.312, 8.632, 6.273], [8.859, 7.169, 6.947], [9.798, 10.288, 6.893], [2.259, 8.12, 10.021], [4.398, 4.313, 3.985], [7.454, 0.259, 8.148], [2.576, 7.878, 2.516], [0.47, 2.469, 1.425], [9.248, 4.336, 6.994], [7.864, 2.112, 5.665], [1.481, 10.428, 1.608], [4.727, 10.154, 1.672], [2.854, 10.198, 7.479], [3.566, 0.748, 9.923], [7.409, 9.254, 1.333], [10.082, 8.13, 1.43], [9.066, 5.199, 1.907], [4.674, 5.79, 6.265], [1.224, 7.94, 7.6], [6.351, 3.249, 8.246], [1.211, 9.146, 4.738], [6.62, 1.438, 0.341], [9.543, 0.336, 10.233]], "Ge": [[0.249, 3.409, 4.175], [4.799, 8.126, 4.159], [6.136, 4.305, 1.014], [9.238, 0.185, 3.483], [0.848, 2.247, 8.59], [7.975, 6.43, 9.987], [1.954, 6.352, 5.117]], "O": [[0.793, 5.088, 4.343], [8.861, 9.143, 2.573], [1.459, 7.759, 1.138], [6.058, 1.766, 5.357], [8.373, 5.215, 3.647], [4.383, 4.931, 0.49], [0.497, 1.212, 7.263], [2.979, 9.933, 0.666], [10.376, 1.97, 10.18], [9.471, 3.132, 5.446], [7.724, 7.796, 5.853], [7.926, 1.225, 4.016], [5.655, 9.581, 4.902], [4.516, 5.407, 7.87], [7.047, 2.846, 1.243], [10.212, 1.051, 2.305], [1.598, 9.461, 3.055], [6.455, 9.25, 7.925], [4.208, 10.074, 8.695], [2.95, 6.159, 2.323], [0.527, 7.504, 4.656], [4.317, 0.895, 3.124], [2.923, 7.759, 4.346], [1.127, 6.876, 9.166], [6.408, 10.252, 2.439], [5.716, 4.529, 2.781], [9.868, 6.684, 2.464], [6.791, 1.653, 8.992], [5.849, 9.239, 0.397], [2.471, 1.76, 8.991], [7.987, 0.342, 0.53], [10.115, 3.709, 2.414], [9.54, 5.341, 0.148], [3.633, 0.797, 6.316], [8.52, 7.965, 0.393], [1.849, 6.501, 6.812], [4.88, 1.25, 0.517], [2.053, 1.7, 1.633], [1.442, 2.206, 4.167], [3.907, 7.482, 9.677], [6.297, 4.404, 9.58], [4.915, 2.865, 7.378], [3.28, 3.732, 2.58], [10.002, 8.469, 7.188], [5.795, 4.912, 5.196], [8.604, 6.068, 8.327], [6.098, 7.177, 3.492], [1.718, 4.46, 0.433], [7.743, 3.38, 7.11], [9.102, 10.343, 8.642], [9.445, 5.785, 6.022], [1.853, 9.226, 8.695], [0.205, 9.707, 0.58], [8.15, 0.602, 6.556], [1.911, 9.237, 6.317], [3.415, 5.354, 5.043], [3.893, 2.826, 4.775], [4.936, 7.526, 6.003], [6.33, 7.016, 9.463], [7.382, 5.628, 1.155], [4.18, 8.676, 2.542], [0.241, 3.961, 8.278], [10.158, 10.177, 4.968]], "Si": [[2.984, 4.856, 1.421], [4.56, 2.059, 6.06]]}}, "run_times": ["melt and quench on the learned potential PET-MAD-S 1.6 (with VASP's single points, to correct its pressure), 6 runs (99 to 102 atoms): 3,436 to 5,809 s each on 4 vCPUs (AMD EPYC, Intel Xeon).", "r²SCAN+rVV10 relaxation in VASP, 6 runs (99 to 102 atoms): 284 to 745 s each on 16 vCPUs (AMD EPYC, Intel Xeon).", "r²SCAN response to a field in VASP, 4 runs (99 to 102 atoms): 1,011 to 1,279 s each on 16 vCPUs (AMD EPYC).", "r²SCAN+rVV10 force constants in VASP, 4 runs (99 to 102 atoms): 869 to 1,189 s each on 16 vCPUs (AMD EPYC).", "r²SCAN+rVV10 elastic constants in VASP, 6 runs (99 to 102 atoms): 962 to 1,633 s each on 16 vCPUs (AMD EPYC, Intel Xeon).", "HSE06 levels in VASP, 4 runs (99 to 102 atoms): 82 to 211 s each on 16 vCPUs (AMD EPYC, Intel Xeon).", "r²SCAN optical spectrum in VASP, 4 runs (99 to 102 atoms): 275 to 552 s each on 16 vCPUs (AMD EPYC, Intel Xeon)."]}